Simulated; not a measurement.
{"formula": "NaCuUS3", "space_group": "Cmcm", "property": "refractive index and optical absorption", "method": {"name": "r²SCAN by independent particles, moved to HSE06's gap, without excitons, local fields, phonons or spin–orbit coupling", "program": "dft", "known_error": "In our test on PbTe, whose gap spin–orbit coupling nearly closes, this method falsely made it a solar cell of 28% efficiency."}, "notes": ["Spin–orbit coupling, which is left out, splits a partly filled f shell, and may change the gap and this spectrum markedly.", "The onsets share the error of HSE06's gap. We have no test on such magnets, and in our tests on four magnetic dioxides of actinides HSE06 missed the measured gap by 0.3 eV on average.", "Coordinates of k are in the reciprocal axes of the conventional cell.", "The remaining notes are on the crystal's structure and ground state.", "A partly filled 5f shell has several states in r²SCAN, and a calculation can end in one that is up to 0.1 eV per atom above the lowest, with another gap and another ranking of the magnetic orders.", "The ground state's moments on uranium are the spins alone, without the orbital moments that spin–orbit coupling brings. The real moments on uranium, and their order, may be quite different, or they may vanish.", "r²SCAN puts the filled 5f levels of uranium too high and the empty ones too low, so the real gap may be much wider than r²SCAN's.", "With spin–orbit coupling a gap in r²SCAN is usually too narrow, so it needn't be nearer the real one than the gap without.", "r²SCAN can choose the wrong magnetic order, or give one to a crystal that really has none."], "caution": "Some of these results are doubtful; see the notes after them.", "values": {"refractive_index_at_long_wavelengths": 2.41, "electronic_permittivity": 5.79, "refractive_index_at_589_nm": 2.62, "refractive_index_at_589_nm_by_polarisation": {"along a": 2.74, "along b": 2.28, "along c": 2.8}, "birefringence_at_long_wavelengths": 0.331, "birefringence_at_589_nm": 0.52, "abbe_number": null, "onset_of_direct_absorption_at_1_per_μm_eV": 2.45, "onset_above_band_gap_eV": 0.22, "onset_of_direct_absorption_at_10_per_μm_eV": 2.55, "direct_absorption_at_589_nm_per_μm": 0, "efficiency_of_an_ideal_solar_cell_0.5_μm_thick_by_direct_absorption_percent": 12.8}, "structure": {"cell": {"a": 3.92, "b": 12.781, "c": 10.392}, "sites": [["Na", "4c", 0, 0.2505, 0.25], ["Cu", "4c", 0, 0.5286, 0.25], ["U", "4a", 0, 0, 0], ["S", "4c", 0, 0.9254, 0.25], ["S", "8f", 0, 0.3656, 0.5733]], "relaxed_in": "r²SCAN", "starting_structure": "a calculated one from the Alexandria database"}, "ground_state": {"method": "r²SCAN", "program": "dft", "energy_above_hull_meV_per_atom": 0, "magnetic_order": "ferromagnetic", "kind_of_order_is_decided_in_this_method": false}, "notes_on_the_results": {"notes": ["Spin–orbit coupling takes much of r²SCAN's gap, so this spectrum, which lacks it, may be far from the real one.", "Every transition is moved up by 1.76 eV, which makes the least direct gap 2.30 eV, as in HSE06. The band gap in HSE06 is 2.22 eV, and without phonons nothing is absorbed between the two.", "The transition across r²SCAN's least direct gap, at a point near k = (0.33, 1, 0), is forbidden or nearly so: its Kane energy 2|p|²/m is under 0.01 eV. The first transition at that point whose mean Kane energy is 1 eV or more lies 2.66 eV higher.", "Some polarisation reaches 1 per μm at 2.44 eV, and at 2.61 eV all of them do, a spread of 0.18 eV. By axis, it is first reached at 2.46 eV along a, 2.61 eV along b and 2.44 eV along c.", "Up to 9 eV, the mean ε₂, smoothed by 0.1 eV, has peaks of 2.5 at 2.8 eV, 5.1 at 4.9 eV and 6.6 at 6.4 eV.", "The mean index rises by 0.4395 from 656 to 486 nm, for an Abbe number of 3.7, which doesn't count, since the crystal absorbs at or near those wavelengths.", "Sunlight (AM1.5G) offers 10.2 mA/cm² above the band gap of 2.22 eV, of which a film 500 nm thick on a mirror, with no reflection at its front, absorbs 7.3 by direct transitions. With only the radiative loss of a perfect absorber with that gap, a film's efficiency would be 12.8%. That is as uncertain as the absorption near the edge.", "The shift exceeds the gap that it corrects, so the strength of the absorption near the edge is uncertain. Where that absorption is strong, the index is uncertain too, even at long wavelengths. In a magnet one shift for all transitions is crude, and those within an ion's own shell, which colour many such crystals, are missing. With uranium, spin–orbit coupling could lower the edge by anything from almost nothing to about 1.2 eV, and no value from this spectrum is corrected for that. If p, d or f levels of uranium form a band edge, spin–orbit coupling mixes them, which can brighten a weak or forbidden transition, though not one that parity forbids, and can shrink the spread between polarisations. r²SCAN misplaces the f levels of uranium, so the transitions from or to them are unreliable.", "The remaining notes are on the crystal's structure and ground state.", "The magnetic order is undecided, since the lowest states are too close to rank with confidence."]}, "run_times": {"this_property": ["HSE06 single point with band energies, 2 runs (12 atoms, 24 k-points, bands at 5 k-points, spin-polarised): 4.8 to 18 min each on 16 vCPUs.", "PBEsol+U single point, 2 runs (12 atoms, 12 k-points, spin-polarised): 20 s to 4.8 min each on 4 vCPUs (Intel Xeon).", "PBEsol+U search for the lowest filling of the orbitals (12 atoms, 12 k-points, spin-polarised, light settings): 6.7 min on 4 vCPUs (Intel Xeon).", "r²SCAN single point with independent-particle optics, 2 runs (12 atoms, 640 k-points, spin-polarised): 5.8 min (1 k-point for the optics, 42 empty bands) and 19 min (74 empty bands, k·p interpolation between the k-points) on 16 vCPUs (Intel Xeon).", "Together these used 13 vCPU-hours."]}}